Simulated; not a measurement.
{"formula": "La2O2S", "space_group": "P-3m1", "property": "an insulator's quasiparticle gap, as photoemission measures it", "method": {"name": "G₀W₀, starting from the crystal as relaxed in r²SCAN", "program": "dft", "settings": {"start": "HSE06"}, "as_run": ["G₀W₀ from HSE06, by the DFT code, on the structure that r²SCAN relaxed in the DFT code, with the screening's full dependence on frequency and without spin–orbit coupling or phonons. G₀W₀'s gap includes the effect of the self-energy's off-diagonal terms."], "by_quantity": ["band gap, least direct gap: G₀W₀ from HSE06"], "in_general": "One step of many-body perturbation theory corrects a starting functional's band edges for screened exchange and correlation. Excitons, phonons and spin–orbit coupling, which usually lower absorption edges, are left out. Started from r²SCAN it averaged 0.1 eV above 24 simple solids' measured gaps, and started from HSE06 0.3, scattering by 0.2. Those tests extrapolated the basis, where this calculation takes the DFT code's correction for it, and their errors needn't hold where compact d or f levels form a band edge. None of these tests had the self-energy's off-diagonal terms. The DFT code calculates the quasiparticle levels. Our own scripts extrapolate them in k-points, apply the DFT code's correction for the incomplete basis and the effect of its off-diagonal terms, interpolate the corrections onto the crystal's denser bands, and for heavy atoms may estimate spin–orbit coupling from its effect in r²SCAN."}, "caution": "Some of these results are doubtful; see the notes after them.", "values": {"band_gap_by_G₀W₀_from_HSE06_in_eV": 4.91, "least_direct_gap_by_G₀W₀_from_HSE06_in_eV": 5.25, "excess_of_the_least_direct_gap_over_the_band_gap_by_G₀W₀_from_HSE06_in_eV": 0.34}, "structure": {"cell": {"a": 4.059, "c": 6.963}, "sites": [["La", "2d", "1/3", "2/3", 0.2807], ["O", "2d", "1/3", "2/3", 0.6277], ["S", "1a", 0, 0, 0]], "relaxed_in": "r²SCAN", "starting_structure": "a measured one from the Crystallography Open Database"}, "notes_on_the_results": {"notes": ["G₀W₀ from HSE06, by the DFT code, on the structure that r²SCAN relaxed in the DFT code, with the screening's full dependence on frequency and without spin–orbit coupling or phonons. G₀W₀'s gap includes the effect of the self-energy's off-diagonal terms.", "Band gap by G₀W₀: 4.91 eV, indirect, from A to K. The least direct gap is 5.25 eV, at Γ.", "In HSE06, G₀W₀'s two edge states lie 4.11 eV apart. With bare exact exchange in place of HSE06's exchange and correlation they would lie 10.7 eV apart, so screening and the bands' mixing together take back 5.8 eV. The quasiparticles' weights Z are 0.80 at the top and 0.84 at the bottom.", "Convergence: 72 k-points, with the screening and the empty bands cut off at 100 eV, give an unconverged 4.75 eV between the two states that form the edges once the basis is corrected, but before the bands mix. Extrapolating the mesh, from 24 and 72 points, changes that by 0.00 eV. The DFT code's own correction for the incomplete basis, taken from two further runs on that finer mesh, one without it and one with it and with the program's own choice of bands and screening cutoff, changes it by +0.18 eV. The self-energy's off-diagonal terms, which let the bands mix, are from one more run on that mesh, with more bands, and change the gap by −0.01 eV. The numerical error is about ±0.26 eV, mostly from the basis. That error's share from the basis isn't measured for this crystal, but is taken as 40% of the correction, and at least 0.25 eV. That of the mixing is taken as 1% of the gap.", "HSE06 can mix the empty f levels of La with the d levels, which the off-diagonal terms can undo. The weights Z, the gaps between the same states and any remark on the bands' order are for the states before they mix. The compact f levels of La converge very slowly with the basis in GW, so where they form a band edge, the gap rests on the DFT code's correction for that basis, and may be off by a few tenths of an eV. Spin–orbit coupling narrows r²SCAN's gap by 0.04 eV.", "The self-energy's off-diagonal terms, which G₀W₀ usually leaves out, are included here."], "on_the_method": {"caveats": ["HSE06 can mix the empty f levels of La with the d levels, which the off-diagonal terms can undo. The weights Z, the gaps between the same states and any remark on the bands' order are for the states before they mix. The compact f levels of La converge very slowly with the basis in GW, so where they form a band edge, the gap rests on the DFT code's correction for that basis, and may be off by a few tenths of an eV.", "The self-energy's off-diagonal terms, which G₀W₀ usually leaves out, are included here.", "The numerical error is about ±0.26 eV, mostly from the basis. That error's share from the basis isn't measured for this crystal, but is taken as 40% of the correction, and at least 0.25 eV. That of the mixing is taken as 1% of the gap."], "uncertainty_of_the_calculation": {"band gap": "0.26 eV"}}}, "run_times": {"this_calculation": ["G₀W₀@HSE06 quasiparticle energies with their ground state, 2 runs (5 atoms, 246 bands, 100 eV screening cutoff): 19 s (24 k-points) and 40 s (72 k-points) on 4 vCPUs (Intel Xeon).", "G₀W₀@HSE06 quasiparticle energies without the basis correction, with their ground state (5 atoms, 72 k-points, 246 bands, 100 eV screening cutoff): 68 s on 4 vCPUs (Intel Xeon).", "G₀W₀@HSE06 quasiparticle energies with the basis correction, with their ground state (5 atoms, 72 k-points, 183 bands, 100 eV screening cutoff): 59 s on 4 vCPUs (Intel Xeon).", "G₀W₀@HSE06 quasiparticle energies with the basis correction and off-diagonal terms, with their ground state (5 atoms, 72 k-points, 224 bands, 100 eV screening cutoff): 2.3 min on 4 vCPUs (Intel Xeon).", "r²SCAN single point with band energies (5 atoms, 144 k-points, bands at 9 k-points): 4 s on 4 vCPUs (Intel Xeon).", "r²SCAN+SOC single point with band energies (5 atoms, 144 k-points, with a search for the band edges over many further k-points): 4 s on 16 vCPUs (AMD EPYC).", "Together these used 23 vCPU-minutes."]}}